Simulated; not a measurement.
{"formula": "MgCo2In5", "space_group": "P4_2/m", "property": "electric field gradients and quadrupole couplings", "method": {"name": "r²SCAN", "program": "dft", "known_error": "In our tests on 74 crystals, none a known magnet or with a U, 83 quadrupole couplings lay typically 10% from the measured ones, but small ones can be far off, and in four salts with nearly degenerate d orbitals Fe's Mössbauer splittings were mostly 1.6 to 3 times too large."}, "notes": ["The gradients are for atoms at rest. Vzz is the tensor's principal value of largest size. A coupling is the size of eQVzz/h, for the isotope's tabulated quadrupole moment Q (Stone, IAEA, INDC(NDS)-0833, 2021). A site's number counts its element's sites in the structure's order.", "Spin–orbit coupling is left out, which can move the gradients at and beside In. In our tests it moved some heavy elements' by next to nothing, and Bi's in Bi₂Se₃ by over half.", "The gradients are those of the magnetic state, whose order, uneven filling of the orbitals or slight distortion can give a site a gradient or an asymmetry that the structure's symmetry forbids. Where it makes a site's atoms differ, the largest is given. An NQR line leaves out the hyperfine field of that order, which would split it.", "The remaining notes are on the crystal's structure and ground state.", "r²SCAN can give a metal moments that are too large, or that the real one lacks, and can choose the wrong order."], "caution": "Some of these results are doubtful; see the notes after them.", "structure": {"cell": {"a": 6.846, "c": 6.865}, "sites": [["Mg", "2a", 0, 0, 0], ["Co", "4j", 0.1527, 0.3558, 0], ["In", "2b", 0.5, 0.5, 0], ["In", "8k", 0.1481, 0.665, 0.2423]], "relaxed_in": "r²SCAN", "starting_structure": "a guess, made by putting other elements into another crystal's structure, and relaxing or resizing it with learned potentials"}, "values": {"sites": {"Mg": {"Vzz_1e21_V_per_m2": -3.27, "asymmetry": 0.01, "isotope": "25Mg", "quadrupole_coupling_size_MHz": 15.7, "highest_NQR_line_MHz": 4.71}, "Co": {"Vzz_1e21_V_per_m2": 1.52, "asymmetry": 0.98, "isotope": "59Co", "quadrupole_coupling_size_MHz": 15.4, "highest_NQR_line_MHz": 2.96}, "In1": {"Vzz_1e21_V_per_m2": -28.7, "asymmetry": 0.1, "Vzz_axis": "at right angles to c (towards a neighbouring Co)", "isotope": "115In", "quadrupole_coupling_size_MHz": 536, "highest_NQR_line_MHz": 89.2}, "In2": {"Vzz_1e21_V_per_m2": -20.5, "asymmetry": 0.9, "Vzz_axis": "towards a neighbouring Co", "isotope": "115In", "quadrupole_coupling_size_MHz": 382, "highest_NQR_line_MHz": 59.3}}}, "ground_state": {"method": "r²SCAN", "program": "dft", "energy_above_hull_meV_per_atom": 0, "magnetic_order": "ferromagnetic"}, "notes_on_the_results": {"notes": ["By Löwdin's projections, In1's p orbital along the axis of Vzz holds 0.85 electrons, and the two across it 0.54 each on average; In2's p orbital along the axis of Vzz holds 0.89 electrons, and the two across it 0.69 each on average. These counts move charge from anions to cations, so they compare only between sites with like neighbours, and to about 0.03 electron. In our tests such counts followed large changes of a gradient, but not always those of about 10%.", "At Mg and Co, a coarser mesh of k-points may change the gradient by up to a quarter, or by 0.04 × 10²¹ V/m² where it is small.", "Where the asymmetry is near 1, Vzz's sign and axis say little."]}, "run_times": {"this_property": ["r²SCAN single point with electric field gradients, 2 runs (16 atoms, spin-polarised): 49 s (250 k-points) and 84 s (588 k-points) on 16 vCPUs (AMD EPYC).", "r²SCAN single point (16 atoms, 512 k-points, spin-polarised): 1.7 min on 16 vCPUs (AMD EPYC).", "Together these used 63 vCPU-minutes."]}}